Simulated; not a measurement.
{"formula": "GeS2", "space_group": "P2_1/c", "property": "point defect", "of": {"defect": "Sm on Ge's site", "site": ["Ge", "4e", 0.1734, 0.6925, 0.7761]}, "method": {"name": "HSE06 supercell at one k-point, with the atoms held where r²SCAN+rVV10 left them after a search in PBEsol, and corrected for its size, with the 4f electrons of Sm held in the core, as many as Sm³⁺ has", "program": "VASP 6.6.1, with our DFT code for the band gap and the permittivities, and pydefect 0.10.1 for the correction", "known_error": "This sort of defect wasn't checked systematically, but donors' levels deeper than 0.1 eV were 0.3 eV from measured ones on average, and anion vacancies' 0.5 eV; any level at which the 4f shell of Sm gains or loses an electron is missing, and so is any charge that needs one; it binds localised holes less deeply than our study in r²SCAN, by up to 2 eV in the widest gaps."}, "notes": ["Charges from +3 to −1 were calculated, in a supercell of 96 atoms whose images lie 13.2 Å apart. There, at one mean-value k-point, away from Γ, VASP relaxed 19 defect structures with PBEsol, and then, with r²SCAN+rVV10, the best at each charge that the defect held. A relaxation stops, often at its first step in the second functional, once it is predicted to gain under 4 meV more in the first or 8 meV in the second, and that gain is counted. One that runs out of steps may have up to 50 meV left. The size correction (after Kumagai and Oba) uses a static permittivity of 4.2 to 8.0 by axis. Of three sites it is on the one that is lowest at a charge of −1, by 0.03 and 0.12 eV in PBEsol. Its other charges were started only there, and on another site its levels may differ. Of the four sites that Ge has, only three were calculated.", "VASP then ran HSE06 on six of the defect's structures and on the perfect cell, with the atoms held. Those are the states that were stable in r²SCAN or might become so, and the hybrid hasn't tested any other charge. The valence-band top is the perfect cell's highest level, moved by r²SCAN's step from its k-point to the true top, and the gap of 3.5 eV is HSE06's by our DFT code.", "The remaining notes are on the crystal's structure and ground state.", "A real form can lie above another if it is made at high pressure or temperature. DFT can also misrank two forms, as r²SCAN puts rutile above anatase, and hcp Co above bcc.", "The gap in r²SCAN+rVV10 is typically 20 to 30% too narrow, by our tests."], "caution": "Some of these results are doubtful; see the notes after them.", "structure": {"cell": {"a": 6.719, "b": 16.122, "c": 11.445, "beta": 90.79}, "sites": [["Ge", "4e", 0.1576, 0.1527, 0.279], ["Ge", "4e", 0.1734, 0.6925, 0.7761], ["Ge", "4e", 0.329, 0.1516, 0.7208], ["Ge", "4e", 0.3399, 0.5026, 0.7045], ["S", "4e", 0.0731, 0.1691, 0.5998], ["S", "4e", 0.1686, 0.6772, 0.2133], ["S", "4e", 0.1763, 0.6091, 0.622], ["S", "4e", 0.2213, 0.0364, 0.3779], ["S", "4e", 0.2727, 0.1129, 0.1053], ["S", "4e", 0.3293, 0.2442, 0.8633], ["S", "4e", 0.3332, 0.0257, 0.8006], ["S", "4e", 0.4202, 0.6677, 0.9019]], "relaxed_in": "r²SCAN+rVV10", "starting_structure": "a measured one from the Crystallography Open Database"}, "values": {"host_band_gap_eV": 3.47, "stable_charges": [3, 1, -1], "further_charges_may_be_stable": true, "transition_levels": [{"charges": "+3/+1", "above_valence_band_eV": 0.85, "below_conduction_band_eV": 2.61}, {"charges": "+1/-1", "above_valence_band_eV": 1.1, "below_conduction_band_eV": 2.37}]}, "ground_state": {"method": "r²SCAN+rVV10", "program": "our DFT code", "energy_above_hull_meV_per_atom": 8, "magnetic_order": "none"}, "notes_on_the_results": {"notes": ["As the Fermi level rises through the gap, the defect's charge goes from +3 to +1, then −1. (+3/+1) lies 0.85 eV above the valence-band top and 2.61 eV below the conduction-band bottom. It takes more than one electron at once (negative U), and there the charge +2 lies 0.25 eV higher. (+1/−1) lies 1.10 eV above the valence-band top and 2.37 eV below the conduction-band bottom. It takes more than one electron at once, but there the charge 0 lies 0.10 eV higher, so near that a negative U isn't shown.", "Counting from the valence-band top, the study from r²SCAN+rVV10's energies, in the same gap, has (+3/+1) at 0.74 eV; (+1/0) unsettled at 0.95 eV; (0/−1) at 1.22 eV. That study's energy at a charge of 0 isn't plain r²SCAN's, whose self-interaction tends to spread a carrier. The trapped hole's energy is taken from its orbital, as calculated in the same structure without that carrier.", "At a charge of −1, it has 6 S at 2.66 to 3.14 Å, where Ge had 4 S at 2.22 Å, and lies 0.6 Å off the site, and 3 S atoms have moved 0.7 to 0.8 Å off their sites. At a charge of +1, it has 7 S at 2.70 to 3.26 Å, where Ge had 4 S at 2.22 Å, and lies 3.7 Å off the site, and 2 S atoms have moved 0.9 to 1.1 Å off their sites. At a charge of +3, it has 6 S at 2.68 to 3.07 Å, where Ge had 4 S at 2.22 Å, and lies 4.4 Å off the site, and one S atom has moved 1.6 Å towards the defect's site.", "With self-interaction taken out, the study in r²SCAN traps a hole 1.22 eV from the valence-band top, at a charge of 0. Methods can differ by half an eV or more on such a carrier, even on one structure.", "At a charge of −1 at least one starting structure didn't settle, or rearranged the whole cell, and is left out. The 4f electrons of Sm are held in the core, so any band edge, level or trapping that they would bring is left out.", "At a charge of +1 and +3 it has moved so far that it is really an interstitial beside a vacancy. This Sm has no valence electron left to give once the defect's charge is −1, so at +1 and +3 the further holes are on the host's atoms, some of which may have formed a new bond. Only the nearest neighbours are listed, so longer bonds may be left out.", "HSE06 often makes so wide a gap too narrow, by a few tenths of an eV or, in the widest, by over 2 eV, so levels may lie further from one edge or both than is given, and one just inside the true gap may be missed.", "The remaining notes are on the crystal's structure and ground state.", "The crystal lies 8 meV per atom above another structure of this formula, a measured one (COD 1528803) in space group I-42d, whose strongest bonds, judged by their lengths, form a three-dimensional network."]}, "run_times": {"this_property": ["Our DFT code, r²SCAN single point, 2 runs (48 atoms): 10 s (8 k-points) and 20 s (36 k-points) on 16 vCPUs (AMD EPYC).", "Our DFT code, r²SCAN single point with band energies, 3 runs (48 atoms): from 15 s (8 k-points, bands at 15 k-points) to 27 s (8 k-points, bands at 37 k-points) on 16 vCPUs (AMD EPYC), summing to 63 s.", "Our DFT code, HSE06 single point with band energies (48 atoms, 4 k-points, bands at 2 k-points): 3.3 min on 32 vCPUs (AMD EPYC).", "Our DFT code, r²SCAN DFPT Γ-point phonons, permittivity and Born charges with their ground state (48 atoms, 16 k-points, 16-point k-mesh for the density and further k-points of its own for the field's response): 8.4 min on 16 vCPUs (AMD EPYC).", "pydefect, finite-size charge corrections, 34 runs: 2 to 4 s each on 4 vCPUs (Intel Xeon), summing to 82 s.", "Its runs, timed or not, include those on the perfect crystal, and the semilocal search for the defect's structures."]}}